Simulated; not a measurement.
{"material": "amorphous SiO₂/largely crystalline HfO₂ with an oxide layer of 75% Yb and 25% Be", "family": "dipole layers between amorphous silica and largely crystalline hafnia", "design": {"dopant": "Be", "codopant": "Yb", "share": 75}, "added_cations_1e14_per_cm2": {"Be": 1.81, "Yb": 5.44}, "method": "Learned potentials made this structure. NEP89 quenched the two films, and PET-MAD relaxed them, and then, with every mass set to 25 u, melted the middle of the stack at 5000 K, held it at 3200 K for 4.5 ps, cooled it to 1400 K in 9 ps and then to 100 K, and relaxed it. r²SCAN in VASP at 420 eV (PAW, Γ point, dipole correction) then relaxed it for up to 12 steps, towards 0.12 eV/Å. Atoms tagged 0 stayed where the potentials put them, and those tagged 2 moved as one body. A threshold shift is the vacuum step of a blank, which is the same stack with a layer of HfO₂, less this stack's. The learned potential is poor for open 4f shells, so it melted Lu in place of Yb, and only the DFT relaxation tells the two apart. There Yb is trivalent, with its 4f electrons held in the core, so their levels are left out of the gap. Our DFT code has no PAW file of Eu, Gd or Yb with 4f in the core, so VASP calculated these cells. The undoped ones are our DFT code's.", "check_against_measurements": "This method missed its check: for six elements, differences between mean shifts were 0.32 V off, where 0.25 was allowed and predicting no change gives 0.44. That supports a large change's direction, and not its size. The other quantities are unchecked. No measured shift was compared for Be. No measured shift was compared for Yb.", "limits": "There is no silicon channel, gate metal or fixed charge, and the layer was put at the interface by hand. The potentials have no explicit long-range electrostatics. PET-MAD's energies favour large dipoles more than r²SCAN's do, so it probably exaggerates differences between layers. The slab's free faces can set its gap. The melt's height is fixed by an assumed volume for each oxide, which the added thickness mostly repeats.", "note": "This is one small glass. Its step scatters from glass to glass by 0.6 to 1.2 V, depending on the layer, so only the mean of many is a prediction. A state's shares are of its weight inside VASP's PAW spheres, and another division would give other shares.", "zero_of_the_shifts": "The blank only adds HfO₂ to HfO₂, which should shift nothing, yet its vacuum step lies 0.26 ± 0.05 V from that of the stack with no layer, for an unknown cause. So the zero of these shifts is unsure by about that much, and those from the blank were mostly more negative than the measured ones.", "threshold_shift_of_all_cells_V": {"mean": -0.31, "standard_error": 0.082, "cells": 125, "mean_from_the_stack_with_no_layer": -0.051}, "r2SCAN": {"vacuum_step_hafnia_less_silica_eV": -1.853, "slab_gap_eV": 3.498, "highest_filled_state_shares": {"O": 0.92, "Si": 0.0, "Hf": 0.0, "Yb": 0.08, "Be": 0.0}, "lowest_empty_state_shares": {"O": 0.14, "Si": 0.0, "Hf": 0.86, "Yb": 0.0, "Be": 0.0}, "threshold_shift_V": 0.751, "largest_force_left_eV_per_angstrom": 0.102, "dopants": {"Be": {"effective_coordination_number": 2.78, "oxygen_bond_angstrom": 1.543, "share_of_its_oxygens_on_Si": 0.67, "share_of_its_oxygens_on_Hf": 0.17}, "Yb": {"effective_coordination_number": 4.75, "oxygen_bond_angstrom": 2.191, "share_of_its_oxygens_on_Si": 0.62, "share_of_its_oxygens_on_Hf": 0.42}}, "Si_O_Si_bridges": 39, "oxygens_on_one_Si": 18, "O_O_bonds": 0}, "structure_from_the_learned_potentials": {"cell_angstrom": [10.5, 10.5, 29.0], "elements": "O Si O Si O O Si Si O Si O Si O O O O Si O O O O Si Si O O O Si O O O O O Si O O O O Si O O O O Si O O Si Si Si O O O Si O O Si O O O O O O Si Si O O O O O Si Si Si Si O O O O O Hf O Hf O Hf O O O O Hf O O O Hf O O O Hf Hf O O O O O Hf O O O Hf O O O O O Hf Hf Hf Hf Hf Hf O O Hf O O O O Hf Hf O Hf O O Hf O Hf O O O O Hf Hf Hf O O O O Yb Be O O Yb Yb O Yb O O O Yb O O Yb O O O Be", "tags": "1100011110000011101010000110011010101000100101000000110010011111111111001212111211112212122112111112212212221221121221222122121222221111221212111111111111111111111", "positions_angstrom": [[7.133, 4.263, 17.356], [6.661, 2.209, 11.363], [5.775, 4.204, 5.706], [0.482, 7.724, 6.349], [7.397, 4.171, 7.715], [2.84, 3.84, 10.182], [5.45, 10.068, 11.12], [2.604, 8.426, 15.044], [6.339, 3.606, 12.106], [7.151, 4.893, 6.269], [1.87, 5.605, 8.584], [2.647, 4.184, 8.595], [4.549, 8.046, 6.607], [10.038, 4.964, 7.58], [6.887, 2.516, 9.795], [5.575, 6.043, 10.979], [6.633, 6.336, 9.802], [0.224, 9.252, 5.804], [7.6, 7.647, 9.859], [6.677, 8.81, 7.72], [5.576, 1.093, 11.725], [1.114, 0.074, 6.257], [10.056, 5.0, 5.949], [2.691, 8.866, 8.51], [0.391, 0.531, 7.625], [3.99, 4.927, 12.46], [2.598, 4.198, 11.8], [0.072, 7.45, 7.924], [1.223, 1.496, 5.476], [10.227, 5.979, 10.092], [10.256, 0.672, 15.05], [8.544, 4.627, 5.445], [2.726, 9.067, 10.135], [0.797, 4.043, 5.469], [2.35, 2.851, 12.608], [3.434, 2.932, 5.76], [6.749, 10.057, 10.076], [5.918, 7.465, 7.238], [4.088, 4.281, 7.859], [10.306, 6.548, 5.467], [5.007, 3.644, 15.648], [8.363, 1.619, 7.81], [0.286, 5.98, 8.605], [7.73, 5.147, 10.029], [2.669, 10.062, 6.31], [5.608, 5.021, 12.285], [9.507, 0.617, 8.433], [7.537, 9.067, 9.065], [5.611, 6.534, 8.53], [2.092, 7.518, 6.297], [8.942, 9.605, 8.537], [4.738, 3.371, 6.663], [8.091, 1.616, 11.977], [9.78, 1.247, 9.903], [7.131, 2.637, 8.2], [1.788, 3.089, 7.722], [8.97, 6.052, 12.216], [5.706, 2.26, 7.433], [6.842, 6.506, 6.301], [2.88, 7.697, 10.994], [4.064, 10.001, 10.312], [9.57, 1.997, 11.306], [7.324, 5.718, 16.657], [0.053, 1.23, 12.348], [6.149, 6.038, 13.392], [1.5, 5.316, 12.083], [1.403, 9.796, 10.68], [9.586, 3.605, 11.156], [3.635, 0.494, 16.123], [9.088, 5.144, 10.92], [1.808, 2.898, 6.085], [3.081, 8.616, 6.945], [8.078, 0.346, 17.392], [2.063, 8.962, 23.551], [3.224, 10.453, 17.634], [5.564, 8.96, 23.547], [6.752, 2.233, 18.732], [1.448, 9.318, 18.104], [7.725, 2.04, 15.475], [3.814, 2.562, 23.113], [2.736, 1.838, 15.822], [3.617, 1.216, 19.324], [6.062, 6.469, 16.091], [0.302, 0.524, 17.74], [3.816, 4.032, 21.723], [7.316, 4.03, 21.732], [7.661, 3.91, 19.244], [2.072, 6.519, 23.496], [5.397, 0.172, 19.904], [0.313, 4.035, 21.735], [7.313, 2.558, 23.118], [5.977, 5.172, 19.799], [3.224, 9.94, 14.981], [9.063, 6.518, 23.503], [3.37, 3.758, 16.615], [0.31, 1.6, 19.454], [2.181, 7.649, 19.048], [2.04, 2.498, 19.268], [2.007, 5.292, 19.927], [2.067, 3.71, 23.543], [7.318, 1.305, 21.532], [6.16, 2.353, 16.633], [3.822, 6.56, 21.537], [0.306, 1.309, 21.537], [3.819, 5.67, 17.382], [5.566, 5.149, 22.02], [0.311, 9.28, 21.738], [7.316, 6.558, 21.541], [10.199, 3.287, 15.412], [3.812, 9.28, 21.731], [9.062, 3.709, 23.551], [0.368, 6.399, 19.263], [9.404, 1.74, 16.491], [3.815, 7.811, 23.124], [3.654, 6.36, 19.289], [0.313, 7.813, 23.131], [9.064, 5.15, 22.027], [1.941, 10.472, 19.863], [5.565, 1.266, 23.483], [7.314, 7.81, 23.127], [3.812, 1.305, 21.532], [9.193, 0.247, 20.006], [7.316, 9.277, 21.733], [5.565, 6.516, 23.497], [0.178, 5.238, 15.596], [0.312, 2.562, 23.121], [1.993, 4.383, 15.292], [5.565, 10.394, 22.014], [0.316, 6.561, 21.546], [9.062, 8.961, 23.555], [2.062, 10.397, 22.02], [5.561, 3.708, 23.544], [6.906, 7.156, 19.573], [1.582, 8.444, 16.291], [9.392, 2.796, 18.587], [10.248, 8.214, 18.474], [2.062, 1.27, 23.488], [9.062, 10.398, 22.021], [7.344, 0.374, 19.298], [2.067, 5.151, 22.021], [5.1, 7.69, 19.325], [9.06, 1.267, 23.494], [9.034, 5.352, 19.91], [4.327, 2.538, 17.979], [1.282, 2.277, 14.26], [4.563, 6.503, 16.187], [8.239, 8.788, 14.969], [10.403, 6.683, 14.294], [8.625, 8.791, 17.118], [8.859, 10.415, 13.709], [9.956, 9.184, 12.431], [4.124, 7.392, 12.695], [8.482, 5.556, 15.559], [7.895, 6.68, 17.845], [5.217, 0.708, 16.104], [0.633, 7.199, 12.331], [2.179, 8.134, 13.516], [7.442, 8.913, 18.899], [8.103, 6.894, 13.952], [5.515, 8.927, 12.245], [0.356, 5.576, 17.517], [3.824, 7.347, 15.156], [0.405, 10.186, 11.718]]}, "structure_after_r2SCAN": {"cell_angstrom": [10.5, 10.5, 29.0], "elements": "O Si O Si O O Si Si O Si O Si O O O O Si O O O O Si Si O O O Si O O O O O Si O O O O Si O O O O Si O O Si Si Si O O O Si O O Si O O O O O O Si Si O O O O O Si Si Si Si O O O O O Hf O Hf O Hf O O O O Hf O O O Hf O O O Hf Hf O O O O O Hf O O O Hf O O O O O Hf Hf Hf Hf Hf Hf O O Hf O O O O Hf Hf O Hf O O Hf O Hf O O O O Hf Hf Hf O O O O Yb Be O O Yb Yb O Yb O O O Yb O O Yb O O O Be", "tags": "1100011110000011101010000110011010101000100101000000110010011111111111001212111211112212122112111112212212221221121221222122121222221111221212111111111111111111111", "positions_angstrom": [[7.192, 4.326, 17.263], [6.683, 2.225, 11.365], [5.775, 4.204, 5.706], [0.482, 7.724, 6.349], [7.397, 4.171, 7.715], [2.868, 3.858, 10.174], [5.448, 10.094, 11.106], [2.66, 8.518, 14.949], [6.393, 3.618, 12.126], [7.151, 4.893, 6.269], [1.87, 5.605, 8.584], [2.647, 4.184, 8.595], [4.549, 8.046, 6.607], [10.038, 4.964, 7.58], [6.892, 2.526, 9.796], [5.61, 6.033, 10.981], [6.647, 6.324, 9.789], [0.224, 9.252, 5.804], [7.601, 7.646, 9.855], [6.677, 8.81, 7.72], [5.596, 1.111, 11.729], [1.114, 0.074, 6.257], [10.056, 5.0, 5.949], [2.691, 8.866, 8.51], [0.391, 0.531, 7.625], [4.03, 4.913, 12.454], [2.63, 4.229, 11.779], [0.072, 7.45, 7.924], [1.223, 1.496, 5.476], [10.235, 5.989, 10.092], [10.292, 0.694, 14.999], [8.544, 4.627, 5.445], [2.745, 9.059, 10.128], [0.797, 4.043, 5.469], [2.352, 2.87, 12.557], [3.434, 2.932, 5.76], [6.735, 10.069, 10.055], [5.918, 7.465, 7.238], [4.088, 4.281, 7.859], [10.306, 6.548, 5.467], [5.097, 3.713, 15.502], [8.363, 1.619, 7.81], [0.286, 5.98, 8.605], [7.753, 5.139, 10.007], [2.669, 10.062, 6.31], [5.646, 5.025, 12.299], [9.507, 0.617, 8.433], [7.537, 9.067, 9.065], [5.611, 6.534, 8.53], [2.092, 7.518, 6.297], [8.942, 9.605, 8.537], [4.738, 3.371, 6.663], [8.118, 1.625, 11.962], [9.803, 1.232, 9.901], [7.131, 2.637, 8.2], [1.788, 3.089, 7.722], [8.987, 6.025, 12.209], [5.706, 2.26, 7.433], [6.842, 6.506, 6.301], [2.962, 7.681, 10.952], [4.041, 10.049, 10.328], [9.598, 1.999, 11.29], [7.408, 5.775, 16.558], [0.076, 1.223, 12.329], [6.183, 6.07, 13.38], [1.55, 5.367, 12.054], [1.377, 9.69, 10.708], [9.62, 3.603, 11.13], [3.695, 0.588, 15.996], [9.102, 5.139, 10.906], [1.808, 2.898, 6.085], [3.081, 8.616, 6.945], [8.158, 0.382, 17.289], [2.148, 9.005, 23.401], [3.292, 10.54, 17.509], [5.649, 9.003, 23.397], [6.827, 2.283, 18.602], [1.549, 9.359, 18.018], [7.804, 2.088, 15.392], [3.9, 2.606, 22.963], [2.804, 1.938, 15.719], [3.697, 1.284, 19.18], [6.15, 6.555, 16.023], [0.382, 0.551, 17.637], [3.902, 4.075, 21.572], [7.401, 4.074, 21.581], [7.73, 3.944, 19.13], [2.158, 6.562, 23.345], [5.477, 0.24, 19.767], [0.398, 4.078, 21.584], [7.398, 2.601, 22.968], [6.036, 5.226, 19.681], [3.228, 10.052, 14.856], [9.148, 6.561, 23.352], [3.457, 3.846, 16.448], [0.384, 1.635, 19.329], [2.283, 7.683, 18.914], [2.113, 2.519, 19.175], [2.107, 5.342, 19.792], [2.152, 3.754, 23.393], [7.403, 1.349, 21.381], [6.224, 2.435, 16.51], [3.907, 6.604, 21.387], [0.391, 1.352, 21.386], [3.906, 5.733, 17.242], [5.652, 5.193, 21.869], [0.396, 9.324, 21.587], [7.402, 6.602, 21.39], [10.285, 3.316, 15.374], [3.897, 9.324, 21.58], [9.147, 3.753, 23.401], [0.47, 6.444, 19.13], [9.468, 1.784, 16.422], [3.9, 7.855, 22.974], [3.75, 6.396, 19.15], [0.398, 7.857, 22.98], [9.149, 5.194, 21.877], [2.043, 10.511, 19.742], [5.65, 1.31, 23.333], [7.399, 7.854, 22.977], [3.898, 1.349, 21.381], [9.268, 0.297, 19.876], [7.401, 9.321, 21.583], [5.65, 6.56, 23.346], [0.25, 5.281, 15.474], [0.397, 2.606, 22.971], [2.06, 4.46, 15.164], [5.65, 10.437, 21.864], [0.401, 6.604, 21.395], [9.147, 9.005, 23.405], [2.147, 10.441, 21.87], [5.646, 3.752, 23.394], [6.976, 7.209, 19.436], [1.653, 8.527, 16.208], [9.458, 2.826, 18.482], [10.355, 8.266, 18.405], [2.147, 1.314, 23.338], [9.147, 10.441, 21.871], [7.42, 0.421, 19.169], [2.152, 5.194, 21.871], [5.178, 7.733, 19.169], [9.145, 1.311, 23.344], [9.128, 5.369, 19.772], [4.388, 2.628, 17.837], [1.304, 2.261, 14.189], [4.654, 6.608, 16.091], [8.294, 8.835, 14.924], [10.46, 6.752, 14.216], [8.739, 8.844, 17.035], [8.852, 10.465, 13.693], [9.892, 9.192, 12.401], [4.177, 7.39, 12.657], [8.558, 5.595, 15.459], [7.999, 6.731, 17.745], [5.279, 0.802, 15.957], [0.687, 7.259, 12.249], [2.22, 8.175, 13.441], [7.528, 8.959, 18.803], [8.159, 6.964, 13.878], [5.537, 8.94, 12.216], [0.45, 5.654, 17.379], [3.914, 7.475, 15.086], [0.373, 10.166, 11.699]]}, "run_times": ["melt and quench of 2 cells with the learned potential PET-MAD, 64 runs (163 atoms): 3,358 to 9,322 s each on 4 vCPUs (AMD EPYC).", "r²SCAN relaxation in VASP, 128 runs (163 atoms): 1,114 to 22,033 s each on 16 vCPUs (AMD EPYC, Intel Xeon).", "HSE06 single point in VASP, 4 runs (163 atoms): 1,211 to 2,397 s each on 16 vCPUs (AMD EPYC, Intel Xeon)."]}